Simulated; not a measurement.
{"formula": "YbAu4", "space_group": "I4/m", "property": "surface energy and work function", "of": {"face": "(1 1 0)", "termination": "Au, with Au at 0.89 Å and Yb at 1.87 Å beneath it as cut"}, "method": {"name": "r²SCAN on a slab", "program": "dft", "known_error": "In our r²SCAN tests on four faces of Fe and Ni, work functions were 0.25 to 1.0 eV too low, and Fe's mean surface energy matched measurement; other magnets' are untested."}, "notes": ["The slab was started in the crystal's magnetic order, and no other was tried at the face.", "Its f electrons can settle in other orbitals than the crystal's, which isn't checked directly. In our tests that moved a metal's surface energy by about 0.1 J/m², and made an oxide's far too high.", "The surface stress is rough: in our test on one face of a metal, it went from 0.8 to 1.9 N/m with the mesh and the thickness.", "The moments are sizes, for each element's outermost atoms, however deep those lie. Each is within a sphere whose radius is about 0.4 of its atom's shortest bond, so a change in that bond at the face changes the value by that alone.", "The cut breaks 39.7 Au–Au (2.93 to 3.07 Å) and 9.9 Yb–Au (3.02 Å) bonds per nm², for the two new faces together.", "The slab is bare and stoichiometric. A learned potential (PET-OMat) chose its cut and starting positions, from which r²SCAN relaxed it. A reconstruction may have been missed, and no other thickness was tried.", "The values leave out spin–orbit coupling.", "The remaining notes are on the crystal's structure and ground state.", "r²SCAN binds trivalent Yb too weakly, by about 0.6 eV for each Yb atom beyond its usual error, and divalent YbCl₂ by 0.4, in our tests against measurement. It also puts Yb's filled 4f levels too high, which narrows the gap of a compound of divalent Yb or closes it."], "caution": "The crystal's structure or ground state is in some doubt; see the notes after the results.", "values": {"surface_energy_J_per_m2": 1.04, "work_function_eV": 4.96, "tensile_surface_stress_averaged_over_directions_N_per_m": 0.9, "outer_atoms_move_out_from_slab_middle_A": {"Au": -0.16}, "moment_within_spheres_of_topmost_atoms_μB": {"Yb": 0.35}, "their_moment_within_spheres_in_the_crystal_μB": {"Yb": 0.35}}, "structure": {"cell": {"a": 6.684, "c": 4.267}, "sites": [["Yb", "2a", 0, 0, 0], ["Au", "8h", 0.1981, 0.4064, 0]], "relaxed_in": "r²SCAN", "starting_structure": "a measured one from the Crystallography Open Database", "slab": {"atoms": 30, "thickness_A": 14.2, "surface_cell": {"a": 5.19, "b": 7.96, "gamma": 77.9}}}, "ground_state": {"method": "r²SCAN", "program": "dft", "energy_above_hull_meV_per_atom": 1, "magnetic_order": "antiferromagnetic"}, "notes_on_the_results": {"notes": ["The remaining notes are on the crystal's structure and ground state.", "Its volume ends 5% larger than in the measured structure from which it began, which is beyond the usual error.", "DFT often gives a metal weak moments that the real one lacks, so this one's may not be real.", "Spin–orbit coupling takes the ground state's density of states at the Fermi level from 0.95 to 1.65 per eV per atom. So large a change may come from a sharp peak, and is then unreliable.", "Spin–orbit coupling takes the ground state's largest spin moment from 0.34 to 0.21 μB."]}, "run_times": {"this_property": ["The learned potential PET-OMat, first guess at the structure, which DFT may not use (10 atoms): 9 s on 4 vCPUs (AMD EPYC).", "The learned potential PET-OMat, screening and relaxations of candidate slabs, 3 runs (at most 96 atoms): from 40 s (1 face) to 2.3 min (15 faces) on 16 vCPUs (AMD EPYC), summing to 4.0 min.", "r²SCAN relaxation in a fixed cell, 4 runs (spin-polarised, cell with vacuum): from 2.4 min (30 atoms, 35 k-points, 5 steps) to 10 min (20 atoms, 49 k-points, 10 steps) on 16 vCPUs, summing to 30 min.", "r²SCAN single point, 6 runs (spin-polarised): from 2.4 min (10 atoms, 1,078 k-points) to 6.8 min (20 atoms, 121 k-points, cell with vacuum) on 16 vCPUs (Intel Xeon), summing to 28 min.", "Together these used 17 vCPU-hours.", "These runs were for 3 cuts of its faces together."]}}